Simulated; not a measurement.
{"formula": "Sn3S2Cl2", "space_group": "C2/m", "property": "refractive index and optical absorption", "method": {"name": "r²SCAN+rVV10 by independent particles, moved to HSE06's gap, without excitons, local fields, phonons or spin–orbit coupling", "program": "dft", "known_error": "In our tests on 54 crystals with direct gaps over 1.2 eV, it missed the refractive index measured below the gap by 3% on average, while Abbe numbers were about a quarter too high, and absorption near the edge was often only half the measured."}, "notes": ["Local fields would lower the index and the absorption most for light polarised perpendicular to its layers. In our tests on four layered semiconductors, that index less the one within the layers was 0.2 to 0.6 too high, so a large birefringence may be half the real one, and a small one many times too small or of the wrong sign.", "The onsets share the error of HSE06's gap. In our tests on 150 semiconductors to which it gave 1 to 4 eV, HSE06 missed the measured gap by 0.3 eV on average, and was up to about 1 eV too narrow in ionic ones.", "Coordinates of k are in the reciprocal axes of the conventional cell."], "caution": "Some of these results are doubtful; see the notes after them.", "values": {"refractive_index_at_long_wavelengths": 2.86, "electronic_permittivity": 8.16, "refractive_index_at_589_nm": 3.52, "refractive_index_at_589_nm_by_polarisation": {"at 24° from a": 3.07, "along b": 3.27, "at 38° from c": 4.12}, "birefringence_at_long_wavelengths": 0.365, "birefringence_at_589_nm": 1.05, "abbe_number": null, "onset_of_direct_absorption_at_1_per_μm_eV": 1.99, "onset_above_band_gap_eV": 0.65, "onset_of_direct_absorption_at_10_per_μm_eV": 2.44, "direct_absorption_at_589_nm_per_μm": 2.3, "efficiency_of_an_ideal_solar_cell_0.5_μm_thick_by_direct_absorption_percent": 15.2}, "structure": {"cell": {"a": 15.612, "b": 4.011, "c": 6.166, "beta": 103.43}, "sites": [["Sn", "2a", 0, 0, 0], ["Sn", "4i", 0.2459, 0, 0.7684], ["S", "4i", 0.1607, 0, 0.3441], ["Cl", "4i", 0.4216, 0, 0.2132]], "relaxed_in": "r²SCAN+rVV10", "starting_structure": "a calculated one from the Alexandria database"}, "ground_state": {"method": "r²SCAN+rVV10", "program": "dft", "energy_above_hull_meV_per_atom": 55, "magnetic_order": "none"}, "notes_on_the_results": {"notes": ["Every transition is moved up by 0.34 eV, which makes the least direct gap 1.80 eV, as in HSE06. The band gap in HSE06 is 1.34 eV, and without phonons nothing is absorbed between the two.", "The transition across r²SCAN+rVV10's least direct gap, at a point near k = (0.58, 0, 0.13), is weak: its Kane energy 2|p|²/m is 0.71 eV, as a mean over polarisations. The first transition at that point whose mean Kane energy is 1 eV or more lies 0.33 eV higher.", "Some polarisation reaches 1 per μm at 1.83 eV, and at 2.16 eV all of them do, a spread of 0.32 eV. The first polarisation lies at 28° from c and the last along b, 90° apart.", "Up to 9 eV, the mean ε₂, smoothed by 0.1 eV, has peaks of 9.8 at 3.0 eV and 12 at 4.9 eV.", "Light of 589 nm lies above the direct gap, so the index there is the real part of a complex one, which we haven't tested and which can change fast with the wavelength. The mean index rises by 0.4765 from 656 to 486 nm, for an Abbe number of 5.3, which doesn't count, since the crystal absorbs at or near those wavelengths.", "Sunlight (AM1.5G) offers 35.0 mA/cm² above the band gap of 1.34 eV, of which a film 500 nm thick on a mirror, with no reflection at its front, absorbs 16.2 by direct transitions. With only the radiative loss of a perfect absorber with that gap, a film's efficiency would be 15.2%. With so indirect a gap a real film also absorbs with a phonon's help, as silicon does, and could be far more efficient.", "Spin–orbit coupling, which is left out, narrows the least direct gap by 0.06 eV, and may move the onsets by as much.", "The remaining notes are on the crystal's structure and ground state.", "At its size, the gap in r²SCAN+rVV10 is typically 20 to 40% too narrow, by our tests, and can be under half the real one."]}, "run_times": {"this_property": ["HSE06 single point with band energies (7 atoms, 100 k-points, bands at 4 k-points): 21 s on 16 vCPUs (Intel Xeon).", "r²SCAN+rVV10 single point with independent-particle optics (7 atoms, 120 k-points, 60-point k-mesh for the optics, 69 bands, k·p interpolation between the k-points): 65 s on 4 vCPUs (Intel Xeon).", "r²SCAN+rVV10 single point with independent-particle optics (7 atoms, 120 k-points, 1 k-point for the optics, 12 empty bands): 29 s on 4 vCPUs (Intel Xeon).", "Together these used 12 vCPU-minutes."]}}